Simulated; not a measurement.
{"formula": "AuBrF6", "space_group": "P2_1", "property": "Pockels effect", "method": {"name": "r²SCAN perturbation theory for χ⁽²⁾, the Raman tensors and the Born charges, and r²SCAN+rVV10 finite displacements for the vibrations at Γ, in a clamped cell at 0 K and at low optical frequency", "program": "The DFT code, with our own scripts for combining those by Veithen, Gonze and Ghosez's formula", "known_error": "In our tests on ten bulk crystals with gaps over 1.5 eV in r²SCAN, a main entry was typically 16% from the measured one and 0.6 to 1.3 times it, but three or four times off against films of AlN and GaN, and other entries were rougher."}, "notes": ["r is in Voigt's notation, with x along a, y along b and z normal to both. Symmetry gives the entries that aren't listed, and all change sign in the inverted crystal.", "Each largest value is over all polarisations of the light and directions of the field. The field's sense, which isn't given, is the one that makes r positive, and its parts' signs follow that.", "A field E changes the refractive index n by −n³rE/2.", "The electrons' and the ions' parts are given for the six largest entries only.", "The values leave out spin–orbit coupling.", "The remaining notes are on the crystal's structure and ground state.", "In our tests on compounds of Rh, Ir, Pd, Pt or Au with oxygen or a halogen, the gap in r²SCAN+rVV10 was typically 30 to 50% narrower than HSE06's, which may itself be too wide."], "structure": {"cell": {"a": 5.158, "b": 5.658, "c": 8.436, "beta": 99.61}, "sites": [["Au", "2a", 0.2521, 0, 0.4056], ["Br", "2a", 0.0317, 0.9854, 0.8312], ["F", "2a", 0.1743, 0.8181, 0.2033], ["F", "2a", 0.1994, 0.7143, 0.871], ["F", "2a", 0.2069, 0.7257, 0.5302], ["F", "2a", 0.3013, 0.2798, 0.2745], ["F", "2a", 0.3076, 0.1446, 0.9267], ["F", "2a", 0.3293, 0.1866, 0.596]], "relaxed_in": "r²SCAN+rVV10", "starting_structure": "a calculated one from the Materials Project"}, "values": {"largest_r_pm_per_V": 2.44, "largest_n3r_pm_per_V": 9.07, "largest_n3r_over_the_permittivity_along_the_field_pm_per_V": 1.53, "of_the_largest_r": {"light_polarised": "at θ = 83° from z and φ = 180° from x", "field": "along b", "electrons_part_pm_per_V": 1.9, "ions_part_pm_per_V": 0.53, "clamped_permittivity_along_the_field": 6.21, "vibrations_that_give_most": [{"frequency_cm-1": 40, "part_pm_per_V": 1.17, "kinetic_energy": "43% on F, 40% on Br and 18% on Au"}, {"frequency_cm-1": 194, "part_pm_per_V": -0.65, "kinetic_energy": "82% on F and 16% on Br"}]}, "of_the_largest_n3r": {"light_polarised": "at θ = 74° from z and φ = 0° from x", "field": "along b", "refractive_index": 1.588, "r_pm_per_V": 2.26, "electrons_part_pm_per_V": 1.05, "ions_part_pm_per_V": 1.22, "vibrations_that_give_most": [{"frequency_cm-1": 40, "part_pm_per_V": 1.38, "kinetic_energy": "43% on F, 40% on Br and 18% on Au"}, {"frequency_cm-1": 308, "part_pm_per_V": -0.56, "kinetic_energy": "92% on F"}]}, "of_the_largest_n3r_over_the_permittivity": {"light_polarised": "at θ = 57° from z and φ = 117° from x", "field": "at θ = 11° from z and φ = 107° from x", "refractive_index": 1.683, "r_pm_per_V": 1.16, "electrons_part_pm_per_V": 1.4, "ions_part_pm_per_V": -0.24, "clamped_permittivity_along_the_field": 3.61, "vibrations_that_give_most": [{"frequency_cm-1": 515, "part_pm_per_V": 0.33, "kinetic_energy": "91% on F"}, {"frequency_cm-1": 611, "part_pm_per_V": -0.2, "kinetic_energy": "91% on F"}]}, "r_pm_per_V": {"r12": 2.42, "r32": 1.35, "r43": 0.87, "r63": -0.69, "r61": -0.61, "r22": -0.48, "r52": -0.14, "r41": 0.0}, "electrons_parts_pm_per_V": {"r12": 1.64, "r32": 1.16, "r43": 0.82, "r63": -0.69, "r61": 1.07, "r22": 1.03}, "ions_parts_pm_per_V": {"r12": 0.77, "r32": 0.19, "r43": 0.05, "r63": 0.0, "r61": -1.68, "r22": -1.51}, "refractive_indices_for_light_polarised": {"at θ = 58° from z and φ = 180° from x": 1.494, "at θ = 32° from z and φ = 0° from x": 1.681, "along b": 1.851}}, "ground_state": {"method": "r²SCAN+rVV10", "program": "dft", "energy_above_hull_meV_per_atom": 0, "magnetic_order": "none"}, "notes_on_the_results": {"notes": ["The electrons' response keeps r²SCAN's own gap, which is about 2.5 eV on its k-mesh, though a mesh can miss the band edges. The cell is clamped, as above its acoustic resonances, so the part that a piezoelectric strain adds is left out.", "An assumed error of 0.06 eV/Å² in the force constants could change the largest r by about 0.44 pm/V.", "An assumed error of 0.06 eV/Å² in the force constants could change the r in the largest n³r by about 0.50 pm/V."]}, "run_times": {"this_property": ["r²SCAN DFPT Raman tensors and χ⁽²⁾ with their ground state (16 atoms, 60 k-points, further k-points of its own for the field's response): 82 s on 16 vCPUs (Intel Xeon).", "r²SCAN+rVV10 finite-difference Γ-point phonons with their ground state (16 atoms, 72 k-points): 7.6 min on 16 vCPUs (Intel Xeon).", "r²SCAN DFPT permittivity and Born charges with their ground state (16 atoms, 72 k-points, further k-points of its own for the field's response): 23 s on 16 vCPUs (AMD EPYC).", "Together these used 2.5 vCPU-hours."]}}